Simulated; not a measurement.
{"formula": "ScZr2Rh3", "space_group": "P4/mmm", "property": "optical response and colour of a metal", "method": {"name": "r²SCAN", "program": "dft", "known_error": "In our tests on 21 metals, its reflectance near 633 nm missed the measured one by 4 percentage points in the median, but by 19 to 28 in copper, TiN and AuAl₂, and in an earlier test by 38 in VN."}, "notes": ["The spectrum is that of independent particles, without local fields or spin–orbit coupling. The free electrons' damping isn't calculated, but taken as 0.1 eV. The transitions between bands are smeared by 0.1 eV, and their lifetimes, which would smooth peaks and dips, are left out.", "A reflectance is a flat surface's at normal incidence, and the colour is that of its mirror reflection in daylight. They and ε are means over polarisations. The film is free-standing and has that mean ε, and the sunlight is AM1.5G. The sphere is far smaller than the wavelength, and a value for a range is a mean over photon energy. The dip is the lowest clear local minimum from 390 to 750 nm, and its place is only rough.", "The lowest plasmon is taken as the first energy at which ε₁ rises through zero with an ε₂ under 2, or under 5 if that zero is sharp. The strongest peak of energy loss can lie far higher. Over 8 eV ε₁ often grazes zero, so the plasmon can be many eV wide, and another zero could have counted. Its energy hasn't been tested against measurement."], "structure": {"cell": {"a": 3.226, "c": 9.99}, "sites": [["Sc", "1a", 0, 0, 0], ["Zr", "2g", 0, 0, 0.3306], ["Rh", "1d", 0.5, 0.5, 0.5], ["Rh", "2h", 0.5, 0.5, 0.1659]], "relaxed_in": "r²SCAN", "starting_structure": "a calculated one from the Alexandria database"}, "values": {"unscreened_plasma_energy_of_free_electrons_eV": 5.61, "least_unscreened_plasma_energy_over_polarisations_eV": 5.53, "polarisation_of_plasmon_and_onset": "none, as they are those of the mean ε", "lowest_plasmon_eV": 11.27, "interband_onset_eV": null, "reflectance_percent": {"450 nm": 34, "550 nm": 40, "633 nm": 51, "650 nm": 52}, "permittivity_at_633_nm": {"ε1": -2.8, "ε2": 12}, "dip_in_reflectance": {"wavelength_nm": 480, "reflectance_percent": 34}, "interband_ε2": {"0.5 eV": 69, "0.75 eV": 32, "1 eV": 20, "1.25 eV": 16, "1.5 eV": 15, "2 eV": 11, "3 eV": 9.7, "5 eV": 13}, "plasmonic_quality_−ε1/ε2_at_633_nm": 0.23, "colour_CIELAB": {"L*": 71, "a*": 8, "b*": 9, "C*": 12}, "sunlight_absorbed_by_an_opaque_piece_percent": 41, "daylight_through_a_10_nm_film_percent": 42, "width_of_hyperbolic_range_eV": 0.0, "absorption_of_a_small_sphere_in_water_um2_per_um3": {"400 to 700 nm": 18, "700 to 1350 nm": 6.8}, "mean_interband_ε2_from_800_to_2500_nm": 26}, "ground_state": {"method": "r²SCAN", "program": "dft", "energy_above_hull_meV_per_atom": 50, "magnetic_order": "none"}, "notes_on_the_results": {"notes": ["The free electrons' plasma energy is 5.61 eV (5.5 across c and 5.8 along c). The mean ε₁ first rises through zero at 2.24 eV, but with an ε₂ of 9.1 that is too damped to count as a plasmon. The lowest zero that is sharp, or has little loss, is the plasmon at 11.27 eV.", "Up to 8 eV, the mean ε₂ of the transitions between bands has a local peak of 23 at 4.1 eV. It is already over 1 at 0.3 eV, the lowest energy that is looked at, so no onset is given. A clear window, in which it stays under 1 just above the plasmon, is looked for only where the plasmon lies under 5 eV.", "Between 0.5 and 5 eV, a small sphere of it in water absorbs with its most prominent peak at 2.23 eV, where its cross-section for each volume is 23 μm² per μm³ and ε is −0.78 + 7.8i for the polarisation that absorbs most. By 5 eV that cross-section has risen further, to 40. The sphere's plasmon needs ε₁ near −3.5 and a small ε₂.", "From 4.16 eV to 4.36 eV, ε₁ is negative for one polarisation and positive for another. But to count as hyperbolic it has to be larger in size than ε₂ in both, and no such range is 0.05 eV wide. Within that stretch it comes nearest at 4.24 eV, where ε is −2.0 + 21i across c and 1.8 + 22i along c."]}, "run_times": {"this_property": ["r²SCAN single point with independent-particle optics (6 atoms, 588 k-points, 147-point k-mesh for the optics, 108 bands, k·p interpolation between the k-points): 49 s on 4 vCPUs (AMD EPYC)."]}}